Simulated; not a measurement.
{"formula": "MgCO3", "space_group": "R-3c", "property": "the elastic constants, and the bulk, shear and Young's moduli", "method": {"name": "small strains, starting from the crystal as relaxed in r²SCAN+D3", "program": "our DFT code", "run_in": "r²SCAN+D3", "as_run": ["Our DFT code strained the relaxed crystal, in r²SCAN+D3."], "by_quantity": ["bulk modulus: r²SCAN+D3, Hill's mean"], "in_general": "The cell is strained slightly along each independent direction, its atoms are relaxed, and the elastic constants are read from the stresses, in the ground state's own method and magnetic order. The moduli are Hill's means for a dense polycrystal at 0 K. They say how a perfect crystal gives at first, and nothing of when it yields or breaks. Our DFT code, VASP or ABINIT gives the forces and stresses, and our own scripts fit the constants to them. Outside our DFT code they also relax the atoms, and they correct VASP's stress for its cutoff."}, "notes": ["Our DFT code strained the relaxed crystal, in r²SCAN+D3."], "structure": {"cell": {"a": 4.625, "c": 14.864}, "sites": [["Mg", "6b", 0, 0, 0], ["C", "6a", 0, 0, 0.25], ["O", "18e", 0.2775, 0, 0.25]], "relaxed_in": "r²SCAN+D3", "starting_structure": "a measured one from the Crystallography Open Database"}, "values": {"bulk_modulus_in_GPa": 120, "shear_modulus_in_GPa": 74, "Young's_modulus_in_GPa": 184}, "notes_on_the_results": {"notes": ["Elastic constants in GPa (atoms relaxed under strains of about 1%, x along a and y in the plane of a and b): C₁₁ = 275, C₁₂ = 77.4, C₁₃ = 62.9, C₃₃ = 164, C₄₄ = 61.7, C₁₄ = 22.4.", "A polycrystal, by Hill's mean: bulk modulus 120 GPa, shear modulus 73.8 GPa, Young's modulus 184 GPa, Poisson's ratio 0.25."]}, "run_times": {"this_calculation": ["Our DFT code, r²SCAN+D3 relaxation in a fixed cell for the elastic constants, 4 runs (10 atoms, 200 k-points): from 6 s to 21 s (both of those: 5 steps) on 16 vCPUs, summing to 44 s."]}}